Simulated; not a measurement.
{"formula": "Zr3Ag4", "space_group": "I4/mmm", "property": "orbital make-up of the electronic states", "method": {"name": "r²SCAN, with Löwdin's projections of the states", "program": "our DFT code", "known_error": "In our tests on 61 crystals, our DFT code and VASP agreed within 0.05 eV on a centre and 1 point on a share nine times in ten, but another choice of orbitals often changes a share by 10 to 60% of itself, and typically moves a centre by 0.1 eV, or by 0.3 for an early metal's d and 0.7 for a metal's p."}, "notes": ["Our DFT code projects the states on free atoms' orbitals, made orthogonal by Löwdin's method, and our own script averages over energy, so counts and shares are approximate.", "A shell's centre is the mean energy of the middle 80% of its filled states, over all its element's atoms, and its marks are the means around their 10% and 90% points. Its count includes its share of the bonds, so a formally empty shell has one too.", "Energies are from the Fermi level, and states are counted down to −12 eV, or −17 for Zr 4d. A shell may have gaps between its marks, so its centre is a mean and needn't be a level. Weight in a distant band can pull a mark far out, and the centre too.", "Densities of states are of both spins, and are converged to about 5%, except beside narrow peaks and in dips. Those at the Fermi level are averaged over about 0.1 eV, so beside a steep edge they take in its tail.", "The rest of the states lies in shells that aren't named, such as most elements' outer s, or in no orbital, as between the atoms. Most metals' empty p shells aren't projected on, so their neighbours' counts and shares take in part of that weight.", "The remaining notes are on the crystal's structure and ground state.", "r²SCAN can give a metal moments that are too large, or that the real one lacks, and can choose the wrong order."], "caution": "The crystal's structure or ground state is in some doubt; see the notes after the results.", "structure": {"cell": {"a": 3.505, "c": 22.256}, "sites": [["Zr", "2a", 0, 0, 0], ["Zr", "4e", 0, 0, 0.2925], ["Ag", "4e", 0, 0, 0.1359], ["Ag", "4e", 0, 0, 0.4293]], "relaxed_in": "r²SCAN", "starting_structure": "a calculated one, made by putting other elements into a structure from the Materials Project or the Crystallography Open Database and relaxing it with the learned potential PET-OMat"}, "values": {"filled_shells": {"Zr 4d": {"electrons_per_atom": 3.1, "centre_eV": -1.71, "lower_mark_eV": -5.2, "upper_mark_eV": -0.4}, "Ag 4d": {"electrons_per_atom": 9.7, "centre_eV": -5.38, "lower_mark_eV": -6.3, "upper_mark_eV": -4.4}}, "states_at_the_fermi_level_per_eV_per_atom": 0.41, "mean_states_per_eV_per_atom_in_ranges_from_the_fermi_level": {"−1.5 to 0 eV": 0.68, "−0.3 to 0 eV": 0.51, "0 to 0.3 eV": 0.34, "0 to 1.5 eV": 0.73}, "shares_at_the_fermi_level_percent": {"Zr 4d": 66, "Ag 4d": 4, "the rest": 30}, "states_at_the_fermi_level_per_eV_per_atom_of_its_element": {"Zr 4d": 0.63, "Ag 4d": 0.028}}, "ground_state": {"method": "r²SCAN", "program": "our DFT code", "energy_above_hull_meV_per_atom": 9, "magnetic_order": "antiferromagnetic", "kind_of_order_is_decided_in_this_method": false}, "notes_on_the_results": {"notes": ["Within 1.5 eV of the Fermi level the density of states, per eV and atom and averaged over about 0.1 eV, is highest (1.30) at the upper end of that range. Within 1.5 eV of the Fermi level it is lowest (0.33) at +0.20 eV.", "The remaining notes are on the crystal's structure and ground state.", "The magnetic order is undecided, since the lowest states are too close to rank with confidence."]}, "run_times": {"this_property": ["Our DFT code, r²SCAN single point with density of states (14 atoms, 300 k-points, 1,083-point k-mesh for the density of states, spin-polarised): 89 s on 16 vCPUs (AMD EPYC)."]}}